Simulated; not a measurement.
{"formula": "Ir2S3", "space_group": "Pbcn", "property": "relaxed structure and ground state", "method": {"name": "r²SCAN+D3", "program": "dft", "in_general": "The crystal is relaxed with density functional theory in a plane-wave PAW code, using r²SCAN+D3, with spin. That is r²SCAN, a meta-GGA functional, with the D3(BJ) correction for dispersion forces. DFT starts from a learned potential's guess (PET-MAD or PET-OMat) where that lies near the starting structure, and from the starting structure too where the guess goes far. A few collinear magnetic orders are tried wherever a moment survives, and the relaxation keeps the starting symmetry unless such an order lowers it. All this is at 0 K, for perfectly ordered crystals, without zero-point energy, spin–orbit coupling or a Hubbard U. D3 adds an attraction between pairs of atoms, whose strength goes by their elements and their numbers of neighbours. It is used with Becke–Johnson damping and without its three-body term. D4 has one, but its pair terms differ too, since they depend on charges and have other fitted numbers. In the binding between layers, chains or molecules, that difference outweighed the triples in about half of 38 crystals that we compared. For some elements the pairs' strength can change abruptly with the number of neighbours, which put steps of up to 75 meV per atom in the energies of their measured crystals as we scaled the cells. Such steps turned up with Cr, Mn, Fe, Co, Ni, Ge, Mo, Tc, Ru, Pd, In, Sn, W, Re, Tl and Pb, though seldom with some of them."}, "values": {"volume_Å3_per_atom": 15.61, "density_g_per_cm3": 10.23, "formation_energy_eV_per_atom": -0.533, "band_gap_eV": 1.11, "least_direct_gap_eV": 1.17, "magnetic_order": "none"}, "structure": {"cell": {"a": 8.464, "b": 6.004, "c": 6.142}, "sites": [["Ir", "8d", 0.1081, 0.2493, 0.0298], ["S", "4c", 0, 0.5452, 0.25], ["S", "8d", 0.1504, 0.1092, 0.3909]], "relaxed_in": "r²SCAN+D3", "starting_structure": "a calculated one from the Materials Project", "before_relaxation": {"space_group": "Pbcn", "cell": {"a": 8.514, "b": 6.04, "c": 6.175}, "sites": [["Ir", "8d", 0.108, 0.2492, 0.0296], ["S", "4c", 0, 0.5447, 0.25], ["S", "8d", 0.1501, 0.1094, 0.3911]]}}, "notes_on_the_results": {"notes": ["Relaxed Ir₂S₃: space group Pbcn, 20 atoms in the primitive cell, 15.61 Å³ per atom, 10.23 g/cm³", "Neighbours: Ir has 6 S at 2.30 to 2.41 Å [IrS₆ octahedron, angles 78 to 109°]. S1 has 4 Ir (2 at 2.30 and 2 at 2.41 Å). S2 has 4 Ir at 2.34 to 2.40 Å. The shortest Ir–Ir distance is 3.27 Å.", "Formation energy: −0.533 eV per atom, from fcc Ir (space group Fm-3m) and orthorhombic S₈ (space group Fddd).", "Magnetism: no moments survive from a start with parallel spins.", "Band gap (r²SCAN+D3): 1.11 eV, indirect, from Γ to a point near k = (0, 0.27, 0). At their nearest, the two edges' k-points lie 0.28 Å⁻¹ apart. The least direct gap is 1.17 eV, at Γ. Here k is in the reciprocal axes of the conventional cell."]}, "run_times": {"this_calculation": ["r²SCAN+D3 single point, 2 runs (20 atoms): 11 s (36 k-points, spin-polarised) and 26 s (108 k-points) on 4 vCPUs (AMD EPYC).", "r²SCAN+D3 relaxation (20 atoms, 36 k-points, 6 steps): 10 s on 16 vCPUs (Intel Xeon).", "r²SCAN+D3 single point with band energies (20 atoms, 36 k-points, bands at 73 k-points): 13 s on 16 vCPUs (AMD EPYC).", "r²SCAN+D3 single point with band energies, 2 runs (20 atoms, 36 k-points): 9 s (bands at 7 k-points) and 10 s (bands at 21 k-points) on 4 vCPUs (AMD EPYC).", "s-dftd3, D3 dispersion energies at several volumes (20 atoms): 1 s on 4 vCPUs (Intel Xeon).", "Together these used 9.9 vCPU-minutes."]}}